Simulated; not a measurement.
{"material": "amorphous SiO₂/largely crystalline HfO₂ with an oxide layer of Sr, at 10.9×10¹⁴ cations/cm²", "family": "thinner and thicker dipole layers between amorphous silica and largely crystalline hafnia", "design": {"dopant": "Sr", "codopant": null, "share": 50, "cations": 12}, "added_cations_1e14_per_cm2": {"Sr": 10.88}, "method": "Learned potentials made this structure. NEP89 quenched the two films, and PET-MAD relaxed them, and then, with every mass set to 25 u, melted the middle of the stack at 5000 K, held it at 3200 K for 4.5 ps, cooled it to 1400 K in 9 ps and then to 100 K, and relaxed it. r²SCAN at 500 eV (PAW, Γ point, dipole correction) then relaxed it for up to 12 steps, towards 0.12 eV/Å. Atoms tagged 0 stayed where the potentials put them, and those tagged 2 moved as one body. The undoped stacks' and crystalline oxides' values were calculated beforehand in the DFT code, with the same PAW files. A threshold shift is the vacuum step of a blank, which is the same stack with a layer of HfO₂, less this stack's. The blank's layer has as many cations as this one. What HSE06 adds to the blank is taken from a blank with eight. No cell was tested for whether bonds still join the silica to the hafnia.", "check_against_measurements": "At this dose the method failed its check. With La, Al and Y, mean shifts from the blank were 0.37 V off, where predicting no shift gives 0.29, though the three came out in the measured order. From the stack with no layer, which wasn't the check's zero, they were 0.20 V off. The measured values were interpolated or scaled from other doses, and the other elements and quantities are unchecked at this one. Measured with Sr alone, in other stacks: the most negative of five caps of unknown dose (Kirsch et al., Applied Physics Letters, 2008), whose shifts were 0.25 to 0.6 V in size (Sivasubramani et al., VLSI Symposium 2007).", "limits": "There is no silicon channel, gate metal or fixed charge, and the layer was put at the interface by hand. The potentials have no explicit long-range electrostatics. PET-MAD's energies favour large dipoles more than r²SCAN's do, so it probably exaggerates differences between layers. The slab's free faces can set its gap. The melt's height is fixed by an assumed volume for each oxide, which the added thickness mostly repeats.", "note": "This is one small glass. Its step scatters from glass to glass by 0.6 to 1.2 V, depending on the layer, so only the mean of many is a prediction. A state's shares are as the DFT code divides it among the atoms, and another division would give other shares.", "zero_of_the_shifts": "The blank only adds HfO₂ to HfO₂, which should shift nothing, yet its vacuum step lies 0.41 ± 0.05 V from that of the stack with no layer, for an unknown cause. So the zero of these shifts is unsure by about that much, and those from the blank were mostly more negative than the measured ones.", "threshold_shift_of_all_cells_V": {"mean": -1.608, "standard_error": 0.092, "cells": 128, "mean_from_the_stack_with_no_layer": -1.198}, "r2SCAN": {"vacuum_step_hafnia_less_silica_eV": 1.737, "slab_gap_eV": 2.369, "highest_filled_state_shares": {"O": 0.95, "Si": 0.0, "Hf": 0.05, "Sr": 0.0}, "lowest_empty_state_shares": {"O": 0.68, "Si": 0.23, "Hf": 0.01, "Sr": 0.09}, "threshold_shift_V": -3.451, "largest_force_left_eV_per_angstrom": 0.521, "dopants": {"Sr": {"effective_coordination_number": 5.12, "oxygen_bond_angstrom": 2.525, "share_of_its_oxygens_on_Si": 0.38, "share_of_its_oxygens_on_Hf": 0.69}}, "Si_O_Si_bridges": 44, "oxygens_on_one_Si": 9, "O_O_bonds": 0}, "structure_from_the_learned_potentials": {"cell_angstrom": [10.5, 10.5, 30.0], "elements": "O Si Si O O Si Si O O Si O O O O O O Si Si O O O O O Si O O O O O Si O O Si Si Si O O O O O Si O Si O O Si O Si O O O O O O Si Si Si O Si O Si O O O O O Si Si Si O O O O O O O Hf O O Hf Hf O Hf O Hf O O Hf O O O Hf O O Hf O Hf O O Hf O O O O Hf O O O Hf Hf O O O Hf O Hf O Hf O O O Hf O Hf O Hf O O O Hf O O Hf O O Hf O Hf O O O Hf O O Sr O O O O Sr Sr O O O O Sr Sr Sr O Sr O Sr Sr Sr Sr Sr O O", "tags": "011101101001001000001100111100000101100011010011010001100011010011011000122121121211212112122221111211222212211222212111211221121211122122112122111111111111111111111111", "positions_angstrom": [[3.617, 1.126, 7.201], [1.398, 1.035, 10.521], [8.048, 0.6, 11.78], [8.196, 0.904, 10.138], [2.63, 7.328, 5.374], [8.183, 5.144, 12.483], [2.947, 2.852, 12.561], [6.095, 4.151, 5.611], [9.411, 4.464, 13.276], [1.507, 3.139, 5.997], [9.418, 0.23, 5.828], [2.313, 8.296, 9.967], [2.141, 4.634, 5.758], [0.182, 6.115, 5.82], [5.973, 2.917, 10.021], [10.441, 2.784, 5.664], [6.279, 2.517, 5.801], [1.749, 6.162, 6.15], [7.219, 9.412, 6.679], [8.988, 1.961, 7.751], [4.167, 3.59, 11.773], [0.78, 10.149, 11.153], [2.459, 2.173, 5.1], [8.832, 9.543, 6.78], [6.868, 4.136, 12.125], [4.872, 8.047, 10.93], [8.828, 9.666, 12.068], [2.713, 7.356, 12.458], [9.32, 8.074, 6.384], [2.61, 7.685, 8.469], [4.846, 8.746, 6.141], [6.202, 2.205, 7.4], [6.778, 5.261, 6.601], [10.203, 8.933, 11.595], [9.443, 6.507, 6.756], [0.198, 1.483, 9.55], [8.56, 1.666, 12.819], [1.699, 2.822, 7.592], [9.465, 6.393, 8.387], [7.808, 2.2, 5.349], [3.526, 10.478, 13.437], [5.241, 5.495, 10.418], [3.26, 8.761, 5.917], [9.022, 5.538, 11.016], [5.09, 1.649, 5.084], [9.194, 1.832, 6.126], [2.789, 1.325, 9.586], [3.274, 8.318, 11.341], [9.324, 9.931, 8.279], [7.188, 6.905, 9.955], [3.969, 6.852, 8.783], [2.619, 8.9, 7.395], [6.53, 4.688, 8.101], [3.454, 9.911, 11.816], [5.583, 4.115, 11.142], [3.077, 2.262, 8.228], [6.088, 8.315, 7.047], [6.265, 6.781, 6.557], [8.777, 6.717, 9.872], [1.688, 2.132, 11.702], [3.602, 1.123, 5.57], [2.123, 3.886, 13.453], [8.343, 5.433, 6.257], [1.749, 6.509, 7.757], [6.494, 0.255, 12.001], [9.753, 7.947, 10.368], [5.746, 3.326, 8.478], [9.304, 0.927, 8.952], [5.454, 7.02, 9.709], [5.972, 8.356, 8.68], [3.092, 10.142, 5.067], [4.138, 3.494, 8.328], [5.374, 0.753, 17.568], [0.262, 7.922, 22.909], [0.311, 9.673, 24.864], [8.672, 8.811, 18.069], [1.677, 9.672, 23.389], [9.502, 9.689, 20.563], [7.772, 1.012, 18.779], [6.925, 2.665, 23.408], [7.93, 0.933, 20.773], [5.514, 0.92, 22.919], [6.08, 5.857, 18.932], [1.62, 9.646, 21.311], [9.517, 4.416, 24.5], [2.771, 9.792, 17.043], [8.369, 9.669, 24.93], [8.206, 8.189, 19.959], [1.662, 4.707, 17.187], [8.037, 4.415, 23.121], [3.351, 2.502, 18.053], [6.925, 6.166, 23.407], [3.112, 9.67, 24.924], [8.371, 6.169, 24.93], [1.676, 2.671, 23.387], [4.018, 9.629, 19.83], [5.191, 8.286, 20.704], [6.865, 6.713, 20.877], [6.773, 8.448, 15.808], [6.929, 9.667, 23.403], [7.109, 2.598, 21.335], [9.958, 3.469, 18.52], [5.555, 2.665, 24.88], [5.51, 4.414, 22.921], [1.675, 6.172, 23.389], [2.791, 7.922, 23.105], [4.357, 6.657, 19.915], [8.04, 7.917, 23.116], [9.515, 7.918, 24.499], [1.237, 2.918, 17.812], [6.903, 9.57, 21.203], [5.511, 7.911, 22.921], [8.37, 2.665, 24.933], [9.518, 0.918, 24.498], [5.556, 6.163, 24.88], [8.704, 2.13, 17.424], [0.26, 4.42, 22.908], [7.054, 9.673, 17.258], [9.626, 6.819, 20.252], [4.836, 10.004, 14.159], [0.313, 2.671, 24.865], [0.775, 0.929, 20.807], [0.12, 2.0, 16.419], [4.258, 4.419, 24.502], [5.555, 9.667, 24.871], [0.823, 7.83, 20.699], [4.972, 3.141, 15.623], [2.794, 0.919, 23.103], [6.26, 8.367, 18.907], [4.259, 7.918, 24.502], [9.604, 1.934, 20.691], [1.76, 6.206, 21.293], [3.47, 0.385, 18.389], [2.79, 4.424, 23.106], [0.311, 6.169, 24.866], [5.374, 2.822, 17.492], [0.265, 0.925, 22.908], [4.26, 0.918, 24.5], [1.224, 7.921, 18.788], [1.816, 2.572, 21.236], [8.042, 0.918, 23.113], [1.616, 8.191, 14.413], [3.113, 2.67, 24.916], [3.113, 6.172, 24.921], [7.132, 5.988, 15.838], [1.404, 0.969, 18.864], [8.073, 0.612, 16.172], [7.34, 3.321, 16.819], [7.879, 6.023, 18.167], [0.828, 5.666, 12.109], [5.318, 0.039, 10.0], [7.526, 6.357, 13.287], [5.141, 5.816, 17.158], [0.241, 7.998, 12.774], [3.679, 1.615, 13.292], [6.32, 1.582, 14.368], [0.302, 9.774, 17.321], [10.281, 6.31, 17.7], [2.966, 7.13, 15.234], [9.195, 4.332, 20.829], [2.084, 10.134, 14.078], [3.619, 4.351, 20.813], [10.47, 2.383, 13.96], [6.569, 8.55, 13.364], [3.362, 7.539, 17.664], [3.35, 4.859, 15.499], [0.278, 7.952, 15.757], [5.587, 3.951, 19.193]]}, "structure_after_r2SCAN": {"cell_angstrom": [10.5, 10.5, 30.0], "elements": "O Si Si O O Si Si O O Si O O O O O O Si Si O O O O O Si O O O O O Si O O Si Si Si O O O O O Si O Si O O Si O Si O O O O O O Si Si Si O Si O Si O O O O O Si Si Si O O O O O O O Hf O O Hf Hf O Hf O Hf O O Hf O O O Hf O O Hf O Hf O O Hf O O O O Hf O O O Hf Hf O O O Hf O Hf O Hf O O O Hf O Hf O Hf O O O Hf O O Hf O O Hf O Hf O O O Hf O O Sr O O O O Sr Sr O O O O Sr Sr Sr O Sr O Sr Sr Sr Sr Sr O O", "tags": "011101101001001000001100111100000101100011010011010001100011010011011000122121121211212112122221111211222212211222212111211221121211122122112122111111111111111111111111", "positions_angstrom": [[3.617, 1.126, 7.201], [1.385, 1.08, 10.5], [8.111, 0.649, 11.753], [8.178, 0.898, 10.094], [2.63, 7.328, 5.374], [8.201, 5.212, 12.462], [2.932, 2.872, 12.548], [6.095, 4.151, 5.611], [9.418, 4.591, 13.315], [1.507, 3.139, 5.997], [9.418, 0.23, 5.828], [2.343, 8.285, 9.974], [2.141, 4.634, 5.758], [0.182, 6.115, 5.82], [5.994, 2.921, 10.011], [10.441, 2.784, 5.664], [6.279, 2.517, 5.801], [1.749, 6.162, 6.15], [7.219, 9.412, 6.679], [8.988, 1.961, 7.751], [4.223, 3.538, 11.784], [0.816, 10.169, 11.072], [2.459, 2.173, 5.1], [8.832, 9.543, 6.78], [6.907, 4.222, 12.077], [4.9, 8.044, 10.912], [8.911, 9.724, 12.061], [2.81, 7.108, 12.353], [9.32, 8.074, 6.384], [2.61, 7.685, 8.469], [4.846, 8.746, 6.141], [6.202, 2.205, 7.4], [6.778, 5.261, 6.601], [10.241, 8.961, 11.533], [9.443, 6.507, 6.756], [0.192, 1.519, 9.519], [8.681, 1.778, 12.664], [1.699, 2.822, 7.592], [9.465, 6.393, 8.387], [7.808, 2.2, 5.349], [3.589, 10.515, 13.559], [5.211, 5.478, 10.39], [3.26, 8.761, 5.917], [9.049, 5.55, 10.983], [5.09, 1.649, 5.084], [9.194, 1.832, 6.126], [2.787, 1.322, 9.565], [3.312, 8.234, 11.354], [9.324, 9.931, 8.279], [7.177, 6.857, 9.902], [3.969, 6.852, 8.783], [2.619, 8.9, 7.395], [6.53, 4.688, 8.101], [3.435, 9.777, 11.973], [5.61, 4.115, 11.14], [3.077, 2.262, 8.228], [6.088, 8.315, 7.047], [6.265, 6.781, 6.557], [8.775, 6.73, 9.866], [1.689, 2.194, 11.641], [3.602, 1.123, 5.57], [2.17, 3.987, 13.372], [8.343, 5.433, 6.257], [1.749, 6.509, 7.757], [6.572, 0.272, 11.993], [9.701, 8.011, 10.307], [5.746, 3.326, 8.478], [9.302, 0.931, 8.95], [5.46, 7.004, 9.709], [5.972, 8.356, 8.68], [3.092, 10.142, 5.067], [4.138, 3.494, 8.328], [6.387, 1.666, 17.144], [1.432, 8.411, 22.58], [1.481, 10.162, 24.535], [9.864, 9.38, 17.739], [2.847, 10.16, 23.06], [10.714, 10.06, 20.252], [8.666, 1.336, 18.542], [8.096, 3.154, 23.079], [9.081, 1.373, 20.502], [6.684, 1.409, 22.59], [7.209, 6.379, 18.847], [2.828, 10.112, 20.962], [10.687, 4.905, 24.171], [4.083, 10.393, 16.877], [9.539, 10.158, 24.601], [9.389, 8.611, 19.62], [2.594, 4.949, 16.516], [9.207, 4.904, 22.792], [4.38, 3.275, 17.994], [8.095, 6.655, 23.078], [4.282, 10.159, 24.595], [9.541, 6.658, 24.6], [2.846, 3.16, 23.058], [5.335, 10.43, 19.651], [6.329, 8.942, 20.427], [8.025, 7.198, 20.612], [7.558, 9.071, 15.605], [8.099, 10.156, 23.074], [8.4, 3.096, 21.004], [11.024, 4.134, 18.212], [6.726, 3.154, 24.551], [6.68, 4.903, 22.592], [2.845, 6.661, 23.06], [3.962, 8.411, 22.776], [5.502, 7.327, 19.553], [9.21, 8.406, 22.787], [10.686, 8.407, 24.17], [2.237, 3.37, 17.549], [8.098, 10.026, 20.899], [6.681, 8.4, 22.592], [9.54, 3.154, 24.604], [10.688, 1.407, 24.169], [6.726, 6.652, 24.551], [9.638, 2.64, 17.392], [1.43, 4.909, 22.579], [8.222, 10.194, 17.083], [10.811, 7.257, 19.958], [4.972, 10.158, 14.179], [1.483, 3.16, 24.536], [1.927, 1.367, 20.47], [0.997, 2.282, 16.39], [5.429, 4.908, 24.173], [6.725, 10.156, 24.542], [1.992, 8.324, 20.352], [5.786, 3.704, 15.233], [3.964, 1.408, 22.774], [7.407, 8.967, 18.617], [5.429, 8.407, 24.173], [10.747, 2.303, 20.004], [2.924, 6.693, 20.946], [4.693, 1.105, 18.173], [3.96, 4.912, 22.777], [1.482, 6.658, 24.537], [6.27, 3.825, 17.166], [1.435, 1.414, 22.579], [5.43, 1.407, 24.171], [2.451, 8.335, 18.417], [2.882, 3.061, 20.894], [9.212, 1.406, 22.784], [1.9, 8.126, 14.214], [4.283, 3.159, 24.587], [4.283, 6.661, 24.592], [8.373, 6.464, 15.708], [2.603, 1.428, 18.552], [9.075, 1.258, 15.918], [8.38, 3.925, 16.681], [8.969, 6.737, 18.035], [0.831, 5.574, 12.064], [5.352, 0.027, 10.087], [7.597, 6.514, 13.152], [6.268, 5.998, 16.929], [0.405, 8.019, 12.627], [3.56, 1.629, 13.328], [6.583, 1.563, 14.67], [1.6, 10.169, 16.928], [11.429, 6.565, 17.579], [3.561, 7.583, 15.009], [10.403, 4.761, 20.585], [2.183, 10.131, 14.284], [4.619, 4.852, 20.437], [10.371, 2.419, 14.141], [6.648, 8.679, 13.412], [4.64, 8.089, 17.241], [4.116, 5.25, 14.75], [0.652, 7.842, 15.56], [6.731, 4.511, 19.096]]}, "run_times": ["melt and quench of 2 cells with the learned potential PET-MAD, 64 runs (168 atoms): 3,206 to 5,577 s each on 4 vCPUs (AMD EPYC, Intel Xeon).", "r²SCAN relaxation, 128 runs (168 atoms): 98 to 1,326 s each on 16 vCPUs (AMD EPYC, Intel Xeon).", "HSE06 single point, 4 runs (168 atoms): 426 to 1,154 s each on 16 vCPUs (AMD EPYC, Intel Xeon)."]}